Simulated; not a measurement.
{"property": "XPS core-level shifts at a defect", "host": "wurtzite ZnO", "formula": "ZnO", "space_group": "P6_3mc", "defect": "Mg on a site of Zn next to a vacancy of Zn", "symbol": "Mg_Zn–v_Zn(-2)", "charge": -2, "series": ["Core-level shifts of Mg in wurtzite ZnO", "Core-level shifts of the host's atoms around a guest on a site of Zn next to a vacancy of Zn in wurtzite ZnO"], "method": "Every value is calculated by DFT, and not measured, in the plane-wave PAW program VASP 6.6.1. The cell has 140 sites, on a lattice from r²SCAN in our DFT code, with one mean-value k-point, a cutoff of 410 eV, a finer grid for the density than usual and the PAW files Mg_GW, O and Zn. The start is the lowest state of this charge in an earlier search of many sites, shapes and spins, in r²SCAN and HSE06. Its relaxation is in the meta-GGA r²SCAN, as a closed shell. That state's bonds, charges and core levels are used to choose at most three atoms, within 5.5 Å of the defect. On that structure, r²SCAN, the screened hybrid HSE06 and the GGA PBEsol give each one's binding energy as the difference of two total energies (ΔSCF), without and with a whole core hole. Its electron leaves the cell, the valence electrons relax, and the atoms and the other core electrons are held. The hole has no spin, and there is no spin–orbit coupling. Such an energy holds a constant of the PAW file, so only its shift is given, from a reference in the same supercell. Our own code aligns each cell with the perfect one by its far atoms' core levels, and takes out the potential of a charged defect's images, as Kumagai and Oba's point charges (Phys. Rev. B 89, 195205) in the crystal's calculated static permittivity. Bader charges are from critic2, with the smooth valence density summed in the whole density's basins, so they can differ from all-electron ones. The warm-ups start from neutral atoms' density, which in a charged cell draws a harmless warning from VASP's mixer (BRMIX).", "definitions": "A positive shift is to a higher binding energy. It's that between two peaks of one sample, with one Fermi level, in the limit of few defects. A defect that moves the Fermi level also moves all the peaks together, which isn't counted. A charged defect's own potential is counted, with no screening by free carriers or by a nearby defect of the other sign. The initial-state part is from the Kohn–Sham core level in the ground state, and the screening part is the rest, which is negative where the electrons screen the hole better than at the reference. The final state is the one that an SCF with a closed shell reached, and there are no satellites, widths or intensities. Few atoms lie beside a dilute defect, so a shift doesn't show that its peak could be seen. A small v is a vacancy.", "lab_check": "This method missed its lab check, whose mark was a mean miss of 25%. On 36 shifts of a host's atom with one or two known bonds changed, r²SCAN's mean miss was 0.63 eV, or 56% of the measured shifts' mean size (59% in HSE06 and 52% in PBEsol). Of the 34 that were measured at 0.3 eV or more, it gave 33 the right sign and 1 almost no shift, but it gave the smaller shift of Si–H in silicon the wrong sign. All are lines of O, C, Si, Ge or As, so no metal's line was checked, and none was measured at a lone defect in a bulk crystal. They are of the same bond at a surface, at an interface or in a film, where its strain, screening and charge differ. Our shift was too large in 13 of the 14 where our defect was charged (mostly O–H), and too small in 15 of the 22 where it was neutral. On 6 shifts between two forms of a guest, mostly in heavily doped or implanted samples, r²SCAN's mean miss was 2.55 eV (89%), with every sign right. Most of that miss is from two shifts in SiO₂ between forms of opposite charge, which it made about 2.5 times too large.", "known_error": "In our tests in r²SCAN, a cell about twice as large moved 35 shifts at 16 charged defects by a mean 0.02 eV (1.5% of their mean size) and at most 0.08, and 12 shifts at 6 neutral ones by a mean 0.04 eV (6%) and at most 0.15, at a deep defect in silicon. A cutoff of 600 eV with harder PAW files for the light elements moved 20 shifts by a mean 0.01 eV (0.7%). Like atoms' core levels in the perfect cells differ by up to 0.04 eV, and mostly by under 0.01, so a shift of under 0.1 eV means little. Searching 61 defects again, with three times the random moves, found a lower state at 7 of their 183 stable charges (4%).", "notes": ["In our test on one pair of gas molecules, the frozen core of this PAW file for Mg made the Mg 2p shift 13% larger than all-electron ΔSCF's in PySCF."], "lines": [{"line": "Mg 2p", "atom": "Mg1", "which": "the defect's own Mg", "neighbours_in_r²SCAN": "4 O at 1.88 to 2.00 Å", "Bader_charge_in_r²SCAN_e": 1.66, "against": "the line of Mg_Zn(0) in the same crystal", "shift_eV": {"r²SCAN": -1.01, "HSE06": -1.05, "PBEsol": -0.96}, "agreement_between_methods": "The three methods agree on the sign. They span 0.09 eV, or 9% of their mean size.", "parts_in_r²SCAN_eV": {"initial_state": -1.0, "screening": -0.01}, "alignment_and_images_included_in_r²SCAN_eV": -0.78, "reference_sites_in_r²SCAN": [{"neighbours": "4 O at 1.95 to 1.96 Å", "Bader_charge_e": 1.66}]}, {"line": "O 1s", "atom": "O2", "which": "the O whose bonds the defect changes most, or one of several such, which is on or near a site of its own, 1.9 Å from the nearest part of the defect", "neighbours_in_r²SCAN": "1 Mg at 1.88 Å and 2 Zn at 1.88 Å", "Bader_charge_in_r²SCAN_e": -1.36, "against": "the line of O in the perfect crystal", "shift_eV": {"r²SCAN": -1.97, "HSE06": -2.03, "PBEsol": -1.92}, "agreement_between_methods": "The three methods agree on the sign. They span 0.11 eV, or 6% of their mean size.", "parts_in_r²SCAN_eV": {"initial_state": -2.22, "screening": 0.25}, "alignment_and_images_included_in_r²SCAN_eV": -0.77, "reference_sites_in_r²SCAN": [{"neighbours": "4 Zn at 1.97 to 1.98 Å", "Bader_charge_e": -1.27}]}, {"line": "Zn 2p", "atom": "Zn14", "which": "of the Zn at and around the defect, the one with the largest initial-state shift, which is on or near a site of its own, 3.2 Å from the nearest part of the defect", "neighbours_in_r²SCAN": "4 O at 1.88 to 2.05 Å", "Bader_charge_in_r²SCAN_e": 1.27, "against": "the line of Zn in the perfect crystal", "shift_eV": {"r²SCAN": -0.99, "HSE06": -1.03, "PBEsol": -0.94}, "agreement_between_methods": "The three methods agree on the sign. They span 0.09 eV, or 9% of their mean size.", "parts_in_r²SCAN_eV": {"initial_state": -0.99, "screening": 0.0}, "alignment_and_images_included_in_r²SCAN_eV": -0.75, "reference_sites_in_r²SCAN": [{"neighbours": "4 O at 1.97 to 1.98 Å", "Bader_charge_e": 1.27}]}], "structure_in_r²SCAN": {"shape": "One Mg lies on a 4-fold site of Zn, with 4 O at 1.88 to 2.00 Å. A 4-fold site of Zn is empty, 3.18 Å from the Mg.", "largest_force_eV_per_Å": 0.04, "triplet_above_the_closed_shell_at_this_structure_and_k_point_eV": 1.99, "nearest_and_most_shifted_atoms": {"columns": "atom, x, y and z (Å from the defect's middle), Bader charge (e), and initial-state shift (eV; Mg 2p, O 1s and Zn 2p) from its own site in the perfect crystal, or for one of the defect's own atoms from its reference", "rows": ["Mg1 -0.812 0.469 1.282 +1.66 -1.00", "O2 0.807 -0.466 1.074 -1.36 -2.22", "O3 -2.439 -0.469 0.711 -1.36 -0.98", "O4 -0.815 2.350 0.717 -1.36 -0.97", "O5 -0.861 0.490 3.283 -1.35 -1.04", "O6 -0.969 0.571 -1.934 -1.25 -1.88", "O7 2.597 0.569 -1.957 -1.24 -1.88", "O8 0.813 -2.534 -1.970 -1.24 -1.88", "Zn9 0.808 -0.466 3.754 +1.28 -0.78", "Zn10 -0.764 0.449 -3.810 +1.27 -0.93", "Zn11 2.394 0.449 -3.829 +1.27 -0.92", "Zn12 0.814 -2.306 -3.844 +1.27 -0.92", "Zn13 -2.397 -0.471 -1.278 +1.26 -0.98", "Zn14 2.432 0.455 1.270 +1.27 -0.99", "Zn15 -0.790 2.330 -1.274 +1.26 -0.97", "Zn16 0.821 -2.336 1.274 +1.27 -0.98"]}, "references": {"Mg_Zn(0)": "One Mg lies on a 4-fold site of Zn, with 4 O at 1.95 to 1.96 Å."}, "primitive_cell_Å": ["3.2354 0.0000 0.0000", "-1.6177 2.8020 0.0000", "0.0000 0.0000 5.2115"], "supercell_matrix": [[2, 4, -1], [1, -3, -1], [-4, -3, -1]], "nearest_image_Å": 12.4}, "run_times": ["r²SCAN relaxation in VASP, with core levels and a triplet's single point, 2 runs (139 to 140 atoms): 430 to 1,039 s each on 16 vCPUs (AMD EPYC).", "r²SCAN relaxation of the perfect cell in VASP, with core levels (140 atoms): 606 s on 16 vCPUs (AMD EPYC).", "r²SCAN single point in VASP, and its Bader charges in critic2, 3 runs (139 to 140 atoms): 383 to 525 s each on 16 vCPUs (AMD EPYC).", "r²SCAN single points without a core hole and with each, in VASP, from a semilocal warm-up, 4 runs (139 to 140 atoms): 648 to 2,239 s each on 16 vCPUs (AMD EPYC).", "HSE06 single point without a core hole, in VASP, from a semilocal warm-up, 3 runs (139 to 140 atoms): 999 to 2,017 s each on 16 vCPUs (AMD EPYC, Intel Xeon).", "HSE06 single point with a core hole, in VASP, from a semilocal warm-up, 6 runs (139 to 140 atoms): 1,057 to 2,009 s each on 16 vCPUs (AMD EPYC, Intel Xeon).", "PBEsol single points without a core hole and with each, in VASP, from a semilocal warm-up, 4 runs (139 to 140 atoms): 322 to 667 s each on 16 vCPUs (AMD EPYC).", "PBEsol single point without a core hole, in VASP, from a semilocal warm-up (140 atoms): 241 s on 16 vCPUs (AMD EPYC)."]}